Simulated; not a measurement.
{"formula": "Th2Pd", "space_group": "I4/mcm", "property": "electron–phonon coupling and superconductivity", "method": {"name": "Harmonic phonons and their coupling to the electrons by linear response in r²SCAN, without spin–orbit coupling, and then the isotropic Eliashberg equations, with an assumed μ* of 0.13, the conventional value (arXiv:cond-mat/9604124), which we take at the phonons' root mean square energy", "program": "dft", "known_error": "In our tests on 39 superconductors it gave 0.3 to 5.5 times the measured transition temperature, and typically 1.3 times, on 20 its λ was typically 1.5 times the value inferred from experiment, and a few metals that hardly superconduct, or don't, got transitions of up to 12 K."}, "notes": ["The mesh of phonons stands for a supercell 12 Å wide. The electrons' smearing of 0.4 eV, with which the phonons were calculated, can hide a weak charge-density wave. For the sums over the Fermi surface, the phonons and their coupling were interpolated onto a much denser mesh.", "Spin fluctuations are left out, and if they are strong here they would lower the transition, or remove it. Spin–orbit coupling is left out, which may matter with Th.", "Our own script gets the gap at 0 K, which is Δ and not 2Δ, from the isotropic transition by Mitrović's fit, the coherence length from that gap, and the penetration depth from λ and the plasma energy, as means over directions for a crystal without defects."], "caution": "Some of these results are doubtful; see the notes after them.", "values": {"electron_phonon_coupling_lambda": 0.65, "lambda_by_the_element_that_moves": {"Th": 0.51, "Pd": 0.15}, "three_lowest_branches_share_of_lambda_percent": 29, "most_strongly_coupled_share_of_the_zone_that_gives_half_of_lambda_percent": 44, "superconducting_temperature_K": 1.8, "superconducting_temperature_at_other_mu_star_K": {"0.10": 2.6, "0.16": 1.2}, "superconducting_temperature_anisotropic_K": 1.9, "superconducting_temperature_by_mcmillans_formula_K": 2.0, "superconducting_temperature_by_allen_and_dynes_formula_K": 2.1, "superconducting_gap_meV": 0.28, "gap_spread_percent": 40, "london_penetration_depth_nm": 66, "coherence_length_nm": 180, "sommerfeld_coefficient_with_phonon_enhancement_mJ_per_K2_per_mol_of_formula_units": 11, "states_of_both_spins_at_fermi_level_per_eV_per_atom": 0.92, "plasma_energy_eV": 3.9, "root_mean_square_fermi_speed_1e6_m_per_s": 0.4, "coupling_weighted_logarithmic_mean_phonon_energy_meV": 7.9, "coupling_weighted_root_mean_square_phonon_energy_meV": 8.9, "lambda_times_mean_square_phonon_energy_meV2": 52, "phonon_energy_below_which_half_of_lambda_lies_meV": 8.1, "highest_phonon_energy_meV": 17}, "measured": ["Measured: superconducting temperature 0.85 K (C16)."], "structure": {"cell": {"a": 7.326, "c": 5.953}, "sites": [["Th", "8h", 0.1625, 0.6625, 0], ["Pd", "4a", 0, 0, 0.25]], "relaxed_in": "r²SCAN", "starting_structure": "a measured one from the Crystallography Open Database"}, "ground_state": {"method": "r²SCAN", "program": "dft", "energy_above_hull_meV_per_atom": 1, "magnetic_order": "none"}, "notes_on_the_results": {"notes": ["The density of states is averaged over much less than 0.1 eV, and a mean over that range differs from it.", "The anisotropic transition temperature is from equations that let the gap vary over the Fermi surface, and follow the density of states away from the Fermi level. At a quarter of that temperature, the middle 90% of the states at the Fermi level have gaps of 0.22 to 0.33 meV, a spread of 40% of their mean.", "With an eighth of the points on the mesh for the Fermi surface, λ comes out within 1%, and the transition within 0.1 K. The full mesh's density of states is within 3% of the converged one. The phonons' own mesh wasn't refined."]}, "run_times": {"this_property": ["r²SCAN single point, 2 runs (6 atoms): 6 s (4×4×4 k-mesh) and 11 s (9×9×9 k-mesh) on 4 vCPUs.", "r²SCAN relaxation (6 atoms, 256 k-points, 4 steps): 19 s on 4 vCPUs (Intel Xeon Platinum 8488C).", "r²SCAN DFPT electron–phonon coupling with its ground state, Boltzmann resistivity and Eliashberg equations (6 atoms, 6×6×6 k-mesh, 2×2×2 q-mesh, 14×14×14 fine k- and q-mesh): 37 min on 16 vCPUs (Intel Xeon).", "Together these used 9.9 vCPU-hours."]}}